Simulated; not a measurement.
{"formula": "Ca3Si2O7", "space_group": "Ima2", "property": "surface energy and band edges", "of": {"face": "(1 1 2)", "terminations": ["O (out of CaSi2O3), with half a plane of Ca at 0.52 Å, O at 0.68 Å, SiO3 (out of CaSiO5) at 1.11 Å and Ca at 1.62 Å beneath it as cut", "O, with CaO2 (out of CaSiO5) at 0.30 Å, half a plane of Ca at 0.84 Å, Ca at 0.97 Å, 2 O at 1.09 Å, CaSi2O2 (out of CaSi2O3) at 1.40 Å and SiO at 1.56 Å beneath it as cut"]}, "method": {"name": "r²SCAN on a slab", "program": "dft"}, "notes": ["The cut isn't flat, but goes round some atoms.", "The cut breaks 17.6 Ca–O (2.22 to 2.63 Å) and 0.6 Si–O (1.67 Å) bonds per nm², for the two new faces together.", "The slab's two sides differ, so its energy and stress are their means, and any pair of numbers is in the order of the terminations.", "The slab is bare and stoichiometric. A learned potential (PET-OMat) chose its cut.", "The remaining notes are on the crystal's structure and ground state.", "The gap in r²SCAN is typically 20 to 30% too narrow, by our tests."], "caution": "Some of these results are doubtful; see the notes after them.", "values": {"mean_surface_energy_J_per_m2": null, "ionisation_energy_eV": null, "electron_affinity_eV": null}, "structure": {"cell": {"a": 21.97, "b": 5.084, "c": 11.436}, "sites": [["Ca", "4a", 0, 0, 0], ["Ca", "4b", 0.25, 0.0011, 0.2984], ["Ca", "8c", 0.1043, 0.5031, 0.23], ["Ca", "8c", 0.1682, 0.5032, 0.5231], ["Si", "4a", 0, 0, 0.2527], ["Si", "4b", 0.25, 0.5728, 0.1092], ["Si", "8c", 0.1004, 0.0588, 0.4204], ["O", "4b", 0.25, 0.2473, 0.6095], ["O", "4b", 0.25, 0.7078, 0.9779], ["O", "8c", 0.041, 0.1878, 0.3429], ["O", "8c", 0.0419, 0.6788, 0.6716], ["O", "8c", 0.0917, 0.1931, 0.5476], ["O", "8c", 0.0962, 0.7426, 0.4156], ["O", "8c", 0.1589, 0.1983, 0.3584], ["O", "8c", 0.1912, 0.7032, 0.176]], "relaxed_in": "r²SCAN", "starting_structure": "a measured one from the Crystallography Open Database", "slab": {"atoms": 240, "thickness_A": 18.7, "surface_cell": {"a": 12.64, "b": 14.54, "gamma": 111.9}}}, "ground_state": {"method": "r²SCAN", "program": "dft", "energy_above_hull_meV_per_atom": 1, "magnetic_order": "none"}, "notes_on_the_results": {"notes": ["As cut, the slab has an electric field inside, from a polar cut or from charge that passes between its sides, and it wasn't relaxed. Another termination of this face needn't have one. Such a field tilts a slab's levels, and makes its energy depend on its thickness. So its figures are unreliable, and none is given as a value."], "on_the_method": {"known_error": "None applies, since it gives no value."}}, "run_times": {"this_property": ["The learned potential PET-OMat, first guess at the structure, which DFT may not use (48 atoms): 8 s on 4 vCPUs (Intel Xeon).", "The learned potential PET-OMat, screening and relaxations of candidate slabs, 6 runs: from 2.2 min (at most 128 atoms, 1 face) to 9.0 min (at most 200 atoms, 8 faces) on 16 vCPUs (Intel Xeon), summing to 25 min.", "r²SCAN single point, 21 runs: from 26 s (48 atoms, 28 k-points) to 16 min (144 atoms, 55 k-points, cell with vacuum) on 16 vCPUs, summing to 97 min.", "r²SCAN single point (240 atoms, 20 k-points, cell with vacuum): 12 min on 32 vCPUs (AMD EPYC).", "r²SCAN single point, 3 runs (48 atoms): from 55 s (16 k-points) to 85 s (24 k-points) on 4 vCPUs (AMD EPYC), summing to 3.5 min.", "r²SCAN relaxation in a fixed cell, 2 runs (4 k-points, cell with vacuum, 11 steps): 1.7 min (96 atoms) and 4.5 min (192 atoms) on 16 vCPUs (AMD EPYC).", "r²SCAN single point with band energies (192 atoms, 4 k-points, bands at 14 k-points, cell with vacuum): 6.8 min on 16 vCPUs (AMD EPYC).", "r²SCAN single point with band energies (48 atoms, 15 k-points, bands at 1 k-point): 45 s on 4 vCPUs (AMD EPYC).", "HSE06 single point with band energies (48 atoms, 15 k-points, bands at 2 k-points): 95 s on 16 vCPUs (Intel Xeon).", "HSE06 single point (96 atoms, 4 k-points, cell with vacuum): 46 min on 32 vCPUs (AMD EPYC).", "Together these used 68 vCPU-hours.", "These runs were for 7 cuts of its faces together."]}}